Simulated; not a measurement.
{"formula": "CaTiTeO6", "space_group": "P312", "property": "self-trapping of a carrier as a small polaron", "of": {"carrier": "electron"}, "method": {"name": "r²SCAN supercell at one k-point, searched from several distortions in PBEsol, with the carrier's self-interaction avoided by taking its energy from an orbital of the distorted, neutral cell and its forces from a run with a twentieth of it, and corrected for the cell's size", "program": "VASP 6.6.1, with our DFT code for the permittivities, and pydefect 0.10.1 for the correction", "known_error": "In 34 cases in oxides and halides, of which only three were free holes, it agreed with measurement on whether a carrier traps itself."}, "notes": ["The supercell has 72 atoms, and its images lie 10.0 Å apart. In that cell, at one mean-value k-point, away from Γ, VASP relaxed two starting distortions with PBEsol, and then with r²SCAN the lowest that stayed localised. In r²SCAN, at that k-point, the undistorted cell's lowest empty orbital is 69% on Ti, 20% on O and 11% on Te, counting only what lies within spheres about the atoms, which would miss much of it if it is s-like. The electron's level is the energy of the lowest empty orbital of the distorted, neutral cell.", "The values leave out spin–orbit coupling.", "The remaining notes are on the crystal's structure and ground state.", "In a wide-gap oxide of Ti, V, Nb, Ta, Mo or W, the gap in r²SCAN is typically 0 to 15% below the measured edge of absorption, by our tests."], "caution": "Some of these results are doubtful; see the notes after them.", "values": {"trapping_energy_eV": null}, "structure": {"cell": {"a": 5.16, "c": 5.007}, "sites": [["Ca", "1a", 0, 0, 0], ["Ti", "1d", "1/3", "2/3", 0.5], ["Te", "1f", "2/3", "1/3", 0.5], ["O", "6l", 0.3758, 0.0061, 0.7131]], "relaxed_in": "r²SCAN", "starting_structure": "a calculated one, made by putting other elements into a structure from the Materials Project or the Crystallography Open Database and relaxing it with the learned potential PET-OMat"}, "ground_state": {"method": "r²SCAN", "program": "our DFT code", "energy_above_hull_meV_per_atom": 0, "magnetic_order": "none"}, "notes_on_the_results": {"notes": ["The numbers below aren't settled, and the electron may not be trapped at all, since it is spread over many atoms, and bound only by the correction for the cell's size.", "The electron traps itself, and gains 0.23 eV over a free one at the conduction-band bottom. Its level lies 1.13 eV below that edge, and the distortion costs 0.90 eV of that. But little of this electron lies on any one atom. Beside defects, such electrons came out up to 1 eV deeper than in HSE06, so it may really be free.", "17% of its orbital is on one Ti, with 17% on one Te and 29% in all on two more Ti, up to 5.1 Å away. The first Ti's 6 bonds to O, of 1.97 Å, change by between −0.05 and +0.04 Å.", "These energies already include pydefect's correction for the cell's small size, mostly for the ions' polarisation beyond it. It lowers the electron's energy by 0.36 eV and deepens its level by 0.74 eV, but those parts depend on the supercell, and only the totals belong to the crystal. The correction uses a high-frequency permittivity of 3.1 to 4.3 by axis, and a static permittivity of 9.3 to 15.8 by axis.", "Hopping barrier: not settled, since at a hop's midpoint the carrier spreads too far for this cell to show whether it is still bound."]}, "run_times": {"this_property": ["Our DFT code, r²SCAN single point (9 atoms, 96 k-points): 6 s on 4 vCPUs (AMD EPYC).", "Our DFT code, r²SCAN DFPT Γ-point phonons, permittivity and Born charges with their ground state (9 atoms, 96 k-points, further k-points of its own for the field's response): 18 s on 16 vCPUs (AMD EPYC).", "pydefect, finite-size charge corrections, 3 runs: 3 to 4 s each on 4 vCPUs, summing to 10 s."]}}